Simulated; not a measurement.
{"formula": "Sc2GaS4", "space_group": "Fd-3m", "property": "band gap", "method": {"name": "HSE06, without phonons or spin–orbit coupling", "program": "dft", "known_error": "In our tests HSE06 closed several narrow gaps, of up to 0.3 eV, and an optical one of 0.75 eV. A zero can also be false where the real crystal has a lower symmetry."}, "notes": ["The calculation keeps the crystal's symmetry, so it could miss a gap that needs orbitals or charges to order, or atoms to pair."], "values": {"band_gap_eV": 0.0}, "structure": {"origin_choice": 2, "cell": {"a": 10.471}, "sites": [["Sc", "16c", 0, 0, 0], ["Ga", "8b", 0.375, 0.375, 0.375], ["S", "32e", 0.247, 0.247, 0.247]], "relaxed_in": "r²SCAN", "starting_structure": "a calculated one from the Alexandria database"}, "ground_state": {"method": "r²SCAN", "program": "dft", "energy_above_hull_meV_per_atom": 65, "band_gap_eV": 0.0, "magnetic_order": "none"}, "notes_on_the_results": {"notes": ["The valence and conduction bands overlap, by at least 0.62 eV."]}, "run_times": {"this_property": ["HSE06 single point with band energies (14 atoms, 4×4×4 k-mesh, bands at 3 k-points): 23 s on 16 vCPUs (AMD EPYC)."]}}